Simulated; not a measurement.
{"formula": "Y6CS5", "space_group": "C2/m", "property": "band gap", "method": {"name": "HSE06, without phonons or spin–orbit coupling", "program": "dft", "known_error": "In our tests HSE06 closed several narrow gaps, of up to 0.3 eV, and an optical one of 0.75 eV. A zero can also be false where the real crystal has a lower symmetry."}, "notes": ["The calculation keeps the crystal's symmetry, so it could miss a gap that needs orbitals or charges to order, or atoms to pair."], "structure": {"cell": {"a": 6.702, "b": 11.601, "c": 6.713, "beta": 109.45}, "sites": [["Y", "4i", 0.2293, 0, 0.7688], ["Y", "8j", 0.23, 0.1536, 0.2297], ["C", "2a", 0, 0, 0], ["S", "2d", 0, 0.5, 0.5], ["S", "4g", 0, 0.3337, 0], ["S", "4h", 0, 0.1718, 0.5]], "relaxed_in": "r²SCAN", "starting_structure": "a calculated one from the Alexandria database"}, "values": {"band_gap_eV": 0.0}, "ground_state": {"method": "r²SCAN", "program": "dft", "energy_above_hull_meV_per_atom": 0, "band_gap_eV": 0.0, "magnetic_order": "none"}, "run_times": {"this_property": ["HSE06 single point with band energies (12 atoms, 4×4×4 k-mesh, bands at 8 k-points): 23 s on 16 vCPUs (AMD EPYC)."]}}